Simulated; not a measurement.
{"formula": "Mg8IrGe2", "space_group": "C2/m", "property": "electric field gradients and quadrupole couplings", "method": {"name": "r²SCAN", "program": "dft", "known_error": "These runs use's own PAW data, which differ from the ground state's."}, "notes": ["The gradients are for atoms at rest. Vzz is the tensor's principal value of largest size. A coupling is the size of eQVzz/h, for the isotope's tabulated quadrupole moment Q (Stone, IAEA, INDC(NDS)-0833, 2021). A site's number counts its element's sites in the structure's order.", "Spin–orbit coupling is left out, which can move the gradients at and beside Ir. In our tests it moved some heavy elements' by next to nothing, and Bi's in Bi₂Se₃ by over half."], "caution": "Some of these results are doubtful; see the notes after them.", "structure": {"cell": {"a": 15.661, "b": 4.45, "c": 6.666, "beta": 113.76}, "sites": [["Mg", "4i", 0.0957, 0, 0.4333], ["Mg", "4i", 0.1603, 0, 0.9383], ["Mg", "4i", 0.3183, 0, 0.7314], ["Mg", "4i", 0.4751, 0, 0.1964], ["Ir", "2a", 0, 0, 0], ["Ge", "4i", 0.321, 0, 0.3173]], "relaxed_in": "r²SCAN", "starting_structure": "a calculated one from the Alexandria database"}, "values": {"sites": {"Mg1": {"Vzz_1e21_V_per_m2": 2.55, "asymmetry": 0.84, "isotope": "25Mg", "quadrupole_coupling_size_MHz": 12.3, "highest_NQR_line_MHz": 3.34}, "Mg2": {"Vzz_1e21_V_per_m2": -1.54, "asymmetry": 0.3, "isotope": "25Mg", "quadrupole_coupling_size_MHz": 7.41, "highest_NQR_line_MHz": 2.19}, "Mg3": {"Vzz_1e21_V_per_m2": -0.32, "asymmetry": 0.79, "isotope": "25Mg", "quadrupole_coupling_size_MHz": 1.56, "highest_NQR_line_MHz": 0.427}, "Mg4": {"Vzz_1e21_V_per_m2": 2.05, "asymmetry": 0.92, "isotope": "25Mg", "quadrupole_coupling_size_MHz": 9.85, "highest_NQR_line_MHz": 2.64}, "Ir": {"Vzz_1e21_V_per_m2": 14.0, "asymmetry": 0.69, "Vzz_axis": "along b", "isotope": "191Ir", "quadrupole_coupling_size_MHz": 275, "highest_NQR_line_MHz": 148}, "Ge": {"Vzz_1e21_V_per_m2": -1.33, "asymmetry": 0.41, "isotope": "73Ge", "quadrupole_coupling_size_MHz": 6.28, "highest_NQR_line_MHz": 1.03}}}, "ground_state": {"method": "r²SCAN", "program": "dft", "energy_above_hull_meV_per_atom": 82, "magnetic_order": "none"}, "notes_on_the_results": {"notes": ["By Löwdin's projections in the DFT code, Ir's d orbitals hold 8.79 electrons, and dxy + dx²−y² − (dxz + dyz)/2 − dz² is −0.03, with z along the axis of Vzz. These counts move charge from anions to cations, so they compare only between sites with like neighbours, and to about 0.03 electron. A positive imbalance makes Vzz more positive, but uneven p orbitals, which aren't counted, often outweigh it.", "The gradient at Ir is less sure than the known error says.", "At Mg1, Mg2, Mg3, Mg4 and Ge, a coarser mesh of k-points may change the gradient by up to a quarter, or by 0.04 × 10²¹ V/m² where it is small.", "Where the asymmetry is near 1, Vzz's sign and axis say little."]}, "run_times": {"this_property": ["r²SCAN single point with electric field gradients (11 atoms, 960 k-points): 2.5 min on 4 vCPUs (Intel Xeon).", "r²SCAN single point with electric field gradients on a coarser k-mesh as a check (11 atoms, 432 k-points): 82 s on 4 vCPUs (Intel Xeon).", "r²SCAN single point (11 atoms, 432 k-points): 13 s on 16 vCPUs (AMD EPYC).", "Together these used 19 vCPU-minutes."]}}